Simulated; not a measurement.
{"step": "Ti(cyclo[CCHCHCHCH])(N(CH3)2)3* → Ti(N(CH3)2)3* + cyclo[CCHCHCHCH]*", "face": "γ-TiAl(110)", "about": "Part of a network of reactions for the thermal atomic layer deposition of TiAl on itself. The slab was cut from the crystal at rev-vdW-DF2's lattice (a = 2.808, c = 4.064 Å), and is 8.4 Å thick, with its lowest 57% of atoms held and Al outermost. Its indices are those of the usual four-atom cell, whose a is √2 times that one. In rev-vdW-DF2 it had the lowest surface energy, by only 1 to 3%, of 8 endings of 5 low-index faces that aren't polar, each in its smallest cell, at chemical potentials midway between those of the film's equilibria with its two neighbouring solids. In rev-vdW-DF2's tests of this slab with Cl, CO and an adatom, a finer k-mesh than the energies' moved an energy of adsorption by up to 0.02 eV (1.3%), a wider cell (where the site was the same) by 0.02 eV (1.4%), and more held layers by 0.09 eV (6.0%), where the percentages are of those energies' mean size. The film is taken to be this form of the crystal, though it may grow in another, or be amorphous. The clean slab has no moment in rev-vdW-DF2, but r²SCAN+rVV10 has a magnetic state that is 5 meV an atom lower, which isn't used.", "method": "Plane-wave PAW DFT in our DFT code. rev-vdW-DF2 made the structures and vibrations, from starts that learned potentials proposed, and r²SCAN+rVV10, optB88-vdW and RPBE are single points on those structures. optB88-vdW is close kin to rev-vdW-DF2, so their agreement shows little, and RPBE has no dispersion, so it binds large fragments too weakly. A star marks what is adsorbed. Each fragment is alone in its cell on a clean face, where a film that grows is crowded and rough. Energies are electronic, with no zero-point energy unless they say so. The slab is Al64Ti48, with its lowest 64 atoms held, in a cell of 1.83 nm² by 27.5 Å, with a dipole correction. Its k-mesh is 2×2 shifted for structures and 2×2 shifted for energies, which are extrapolated from a Gaussian smearing of 0.2 eV. Each energy had a search for lower electronic states. rev-vdW-DF2's also tested for a magnet, and the other methods have spin only where it found one. Wavenumbers are with the slab held still, so by the reduced mass the stretch of a bond to one of its atoms is too low, by up to about half where that atom is much the lighter. Reactants and products are each at their lowest found, and apart, from runs that aren't among those timed here. Atoms count as bonded within 1.22 times the sum of their covalent radii plus 0.1 Å, and hollows of different stacking aren't told apart.", "search": "The learned potential PET-MAD began 32 scans, and refined the lowest, which it also tried at 24 other places. Another learned potential climbed from 32 copies of the lowest tops. DFT tried 2 of the lowest paths, and a lower one may exist. Moves between sites and conformers are taken to be faster than the step. One calculator jumped between all these structures, which is the likely cause of any warning on its trajectory's energy.", "known_errors": ["Against 15 barriers of small molecules on Ru, Rh, Ir and NiAl, derived from measurements (three are those of functionals that match molecular beams, one of them RPBE), the mean absolute error was 0.41 eV (46% of the mean size) in rev-vdW-DF2, 0.50 (55%) in r²SCAN+rVV10, 0.35 (39%) in optB88-vdW and 0.16 (18%) in RPBE. On average rev-vdW-DF2 put the 7 from the gas 0.56 eV (77%) too low, the 5 splittings on the surface 0.29 eV (31%) too low and the 3 recombinations 0.28 eV (22%) too high. In rev-vdW-DF2, 29 differences between them of over 0.2 eV (0.87 on average) were 58% off, and 86% had the right sign. So rev-vdW-DF2 missed our pass mark (0.2 eV and 25%, with differences under 50% off and 85% right in sign). RPBE met it. Trends between faces are barely tested. No measured case had a halogen, a precursor or a large ligand, or was on Mo or a silicide.", "In all 26 whole reactions that were checked against tabulated enthalpies (of metal halides, carbonyls and RuO₄), all four methods put the way from the gaseous precursor to the film too far uphill, by a mean 1.6 to 1.9 eV a molecule (47% to 57% of the mean size). Their spread doesn't show this error, and how it's shared among the steps is unknown.", "A random 162 steps were searched again on PET-MAD alone, about three times as hard and from another seed. In rev-vdW-DF2 its top was over 0.1 eV lower (about 14% of a typical barrier) in 24, and that much higher in 11. Only 10 of the lower ones were converged saddles that lead to the products, and those were at most 0.5 eV lower.", "As a test of the program alone, VASP made r²SCAN+rVV10 single points on the same structures for 1099 steps of smaller fragments without spin. Its barriers differed from our DFT code's by a mean 0.004 eV (0.6% of their mean size), and by at most 0.03."], "outcome": "The top is a saddle that was converged on DFT's forces, with a negative curvature along its mode. DFT relaxations from its two sides gave the structures before and after it. Those could stop at 0.05 eV/Å, so either may be a shelf and no true minimum.", "top_above_the_reactants_eV": {"rev-vdW-DF2": 0.59, "r²SCAN+rVV10": 0.6, "optB88-vdW": 0.62, "RPBE": 0.7, "range": "0.11 eV, 18% of their mean size (0.03 eV without RPBE)"}, "reaction_energy_eV": {"rev-vdW-DF2": -0.61, "r²SCAN+rVV10": -0.64, "optB88-vdW": -0.46, "RPBE": -0.27, "range": "0.37 eV, 75% of their mean size (0.18 eV without RPBE)", "signs": "agree"}, "rates": {"about": "By transition-state theory, at kT/h over the highest in free energy of the top and the two sides, with no tunnelling, diffusion or count of equivalent paths. Where two fragments meet, a constant is per site, and is to be multiplied by both coverages. The adsorbate's atoms vibrate harmonically on a rigid slab, with imaginary modes and those under 50 cm⁻¹ raised to that, which understates the entropy of what is loosely bound.", "°C": [200, 300, 400], "forward": {"rev-vdW-DF2_zero_point_change_to_the_top_eV": -0.02, "rev-vdW-DF2_prefactor_over_the_top_at_300_°C_per_s": "9.8e+11", "log10_rate_constant_per_s": {"rev-vdW-DF2": [5.9, 7.0, 7.7], "r²SCAN+rVV10": [5.8, 6.9, 7.7], "optB88-vdW": [5.7, 6.8, 7.6], "RPBE": [4.8, 6.0, 6.9], "range": [1.1, 1.0, 0.8], "range_without_RPBE": [0.2, 0.2, 0.1]}}, "backward": {"rev-vdW-DF2_zero_point_change_to_the_top_eV": 0.08, "rev-vdW-DF2_prefactor_over_the_top_at_300_°C_per_s": "7.2e+12", "log10_rate_constant_per_s": {"rev-vdW-DF2": [-0.8, 1.6, 3.2], "r²SCAN+rVV10": [-1.2, 1.2, 3.0], "optB88-vdW": [0.5, 2.7, 4.2], "RPBE": [1.6, 3.6, 5.0], "range": [2.8, 2.4, 2.0], "range_without_RPBE": [1.7, 1.5, 1.2]}}}, "in_rev-vdW-DF2": {"apart": {"Ti(cyclo[CCHCHCHCH])(N(CH3)2)3*": "Ti to 3 Al; N to 1 Al (×2); C to 1 Al (×2)", "Ti(N(CH3)2)3*": "Ti to 4 Al and 1 Ti; N to 1 Al (×2)", "cyclo[CCHCHCHCH]*": "C to 2 Al and 1 Ti; C to 1 Al; C to 1 Al and 2 Ti; H to 1 Ti"}, "along_the_path": {"before": {"eV_against_the_top_on_the_structures_mesh": -0.58, "parting_Ti1–C29_Å": 2.1, "bonded": "Ti to 3 Al; N to 1 Al (×2); C to 1 Al (×2)"}, "top": {"eV_against_the_top_on_the_structures_mesh": 0.0, "parting_Ti1–C29_Å": 3.33, "bonded": "Ti to 3 Al and 1 Ti; N to 1 Al (×2); C to 2 Al; C to 1 Al"}, "after": {"eV_against_the_top_on_the_structures_mesh": -0.03, "parting_Ti1–C29_Å": 3.77, "bonded": "Ti to 4 Al and 1 Ti; N to 1 Al (×2); C to 2 Al; C to 1 Al"}}, "at_the_top": {"bonds_to_the_slab_Å": {"Ti1–Al(s)": [2.85, 2.99, 3.04], "Ti1–Ti(s)": [3.14], "N6–Al(s)": [1.97], "N15–Al(s)": [1.98], "C29–Al(s)": [2.0, 2.37], "C36–Al(s)": [2.12]}, "own_bonds_Å": {"Ti1–N6": 2.24, "C2–N6": 1.48, "N6–C7": 1.48, "Ti1–N15": 2.21, "C11–N15": 1.48, "N15–C16": 1.47, "Ti1–N24": 1.91, "C20–N24": 1.44, "Ti1–C25": 2.65, "N24–C25": 1.45, "C29–C30": 1.43, "C30–C32": 1.41, "C32–C34": 1.4, "C29–C36": 1.48, "C34–C36": 1.42}, "bader_charge_e": -1.95, "bader_charges_e": {"Ti1": 1.52, "C2": 0.3, "N6": -1.35, "C7": 0.3, "C11": 0.29, "N15": -1.34, "C16": 0.29, "C20": 0.35, "N24": -1.08, "C25": 0.32, "C29": -0.9, "C30": -0.08, "C32": -0.06, "C34": -0.06, "C36": -0.44}, "work_function_eV": {"clean": 4.27, "with_it": 3.66}, "d_band_centre_of_the_bonded_atoms_when_clean_eV": 1.13, "moment_of_the_cell_μB": 0.43, "largest_move_of_a_slab_atom_Å": 0.21, "wavenumbers_cm-1": "43i 56 77 80 85 93 108 122 132 144 158 165 174 177 182 189 215 219 235 244 246 261 266 281 283 284 296 305 327 340 380 422 433 478 488 540 588 592 707 730 797 821 832 871 882 885 906 981 1011 1016 1019 1036 1046 1048 1064 1066 1086 1093 1095 1096 1122 1123 1138 1140 1189 1196 1226 1253 1299 1374 1378 1385 1391 1398 1401 1403 1407 1410 1415 1419 1421 1423 1427 1432 1434 1437 1445 1450 1465 2827 2844 2854 2874 2879 2882 2888 2896 2900 2931 2938 2947 2949 2970 2994 3006 3010 3082 3085 3101 3104 3120", "structure_Å": "Ti1 0.00 0.00 1.89; C2 2.89 0.37 2.89; H3 2.91 -0.67 2.53; H4 2.65 0.35 3.97; H5 3.91 0.80 2.77; N6 1.90 1.16 2.14; C7 1.91 2.53 2.70; H8 1.72 2.51 3.79; H9 2.89 3.01 2.54; H10 1.16 3.17 2.22; C11 -2.64 -1.23 2.93; H12 -2.13 -2.16 2.61; H13 -2.41 -1.07 4.00; H14 -3.73 -1.38 2.82; N15 -2.19 -0.08 2.11; C16 -2.85 1.13 2.62; H17 -2.54 2.01 2.05; H18 -2.63 1.28 3.69; H19 -3.96 1.04 2.53; C20 0.39 -1.75 4.55; H21 1.32 -1.63 5.14; H22 0.47 -2.66 3.96; H23 -0.45 -1.86 5.27; N24 0.17 -0.60 3.70; C25 -0.11 0.59 4.47; H26 0.75 0.89 5.11; H27 -0.33 1.46 3.81; H28 -0.99 0.46 5.12; C29 0.47 -3.29 1.57; C30 -0.25 -4.35 2.21; H31 -1.31 -4.54 2.07; C32 0.61 -5.07 3.06; H33 0.32 -5.94 3.66; C34 1.89 -4.51 2.99; H35 2.77 -4.83 3.54; C36 1.84 -3.42 2.08; H37 2.59 -2.62 2.05; Ti(s) -0.12 0.25 -1.24; Al(s) 2.19 1.12 0.19; Al(s) -2.47 -0.49 0.19; Al(s) -0.27 -2.18 0.07; Al(s) 2.15 -3.97 0.05"}}, "notes": ["Whatever has over nine atoms other than H is in a wider cell than the rest. Each energy is taken against its own cell's clean slab."], "doubts": ["Some of these results are doubtful; see the notes after them."], "notes_on_the_results": {"doubts": ["The top has a moment, but r²SCAN+rVV10 would make the whole slab a magnet. So that method ran without spin, and its energy includes rev-vdW-DF2's change with spin, of -0.01 eV.", "The top has a moment in RPBE that differs from rev-vdW-DF2's by over 2 μB, so that energy may include the slab's own magnetism."]}, "run_times": ["a search for a fragment's poses with the learned potential PET-MAD (149 atoms): 2,513 s on 16 vCPUs (Intel Xeon).", "a search for a step's saddles with the learned potential PET-MAD (149 atoms): 2,531 s on 16 vCPUs (AMD EPYC).", "rev-vdW-DF2 search for a saddle and its ends in our DFT code, with the learned potential PET-MAD choosing the steps (149 atoms): 1,862 s on 16 vCPUs (AMD EPYC).", "rev-vdW-DF2 relaxation of a slab in our DFT code (112 atoms): 58 s on 16 vCPUs (AMD EPYC).", "rev-vdW-DF2 single point on a slab in our DFT code, with a search for lower electronic states, 4 runs (112 to 149 atoms): 32 to 1,510 s each on 16 vCPUs (AMD EPYC, Intel Xeon).", "r²SCAN+rVV10 single point on a slab in our DFT code, with a search for lower electronic states, 2 runs (112 to 149 atoms): 96 to 145 s each on 16 vCPUs (AMD EPYC).", "optB88-vdW single point on a slab in our DFT code, with a search for lower electronic states, 2 runs (112 to 149 atoms): 53 to 1,331 s each on 16 vCPUs (AMD EPYC, Intel Xeon).", "RPBE single point on a slab in our DFT code, with a search for lower electronic states, 2 runs (112 to 149 atoms): 35 to 693 s each on 16 vCPUs (AMD EPYC).", "searches for saddles and their ends with a learned potential, and not DFT (149 atoms): 13 s on one shared H100.", "rev-vdW-DF2 force constants of an adsorbate by finite differences in our DFT code, 7 runs (149 atoms): 860 to 2,619 s each on 16 vCPUs (AMD EPYC, Intel Xeon)."]}